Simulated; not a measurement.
{"formula": "CaAgSb", "space_group": "Pnma", "property": "band gap under pressure", "method": {"name": "r²SCAN, from cells of slightly less and more volume with the shape and atoms relaxed, at 0 K", "program": "dft", "known_error": "In our tests of r²SCAN on nine mostly stiff crystals without moments, the gap's dE/d ln V was on average 1.0 eV from the measured one and its dE/dP 7 meV per GPa, though a soft crystal's error per GPa can be many times that."}, "notes": ["The slopes leave out spin–orbit coupling, which can change them.", "The remaining notes are on the crystal's structure and ground state.", "A real form can lie above another if it is made at high pressure or temperature. DFT can also misrank two forms, as r²SCAN puts rutile above anatase, and hcp Co above bcc."], "caution": "Some of these results are doubtful; see the notes after them.", "values": {"gap_slope_with_pressure_meV_per_GPa": -26.2, "gap_slope_with_log_volume_eV": 1.46, "least_direct_gap_slope_with_log_volume_eV": -0.91, "hydrostatic_bulk_modulus_GPa": 56.0}, "structure": {"cell": {"a": 7.713, "b": 4.586, "c": 8.47}, "sites": [["Ca", "4c", 0.0223, 0.25, 0.1932], ["Ag", "4c", 0.1382, 0.25, 0.5634], ["Sb", "4c", 0.2566, 0.25, 0.8847]], "relaxed_in": "r²SCAN", "starting_structure": "a measured one from the Crystallography Open Database"}, "ground_state": {"method": "r²SCAN", "program": "dft", "energy_above_hull_meV_per_atom": 7, "band_gap_eV": 0.18, "band_gap_with_spin_orbit_eV": 0.11, "magnetic_order": "none"}, "notes_on_the_results": {"notes": ["With 1% less and more volume (steps of 0.01 in ln V), and the shape and atoms relaxed, the pressure changes by +0.57 and −0.55 GPa, which is a bulk modulus of 56.0 GPa. Each 1% of volume changes a by 0.40%, b by 0.29% and c by 0.30%.", "The r²SCAN gap changes by −15 meV when squeezed and by +15 meV when stretched, so dE/d ln V is 1.46 eV and dE/dP is −26.2 meV per GPa.", "The least direct gap changes by +9 meV when squeezed and by −9 meV when stretched, so its dE/d ln V is −0.91 eV and its dE/dP is 16.3 meV per GPa.", "A slope of under 1 eV in the volume is within the method's error, so even its sign is unsure.", "The remaining notes are on the crystal's structure and ground state.", "The crystal lies 7 meV per atom above another structure of this formula, one built by analogy with a form of CaAgAs, in space group P-62m.", "In r²SCAN, a gap as narrow as this crystal's is often half the real one, or less."]}, "run_times": {"this_property": ["r²SCAN relaxation in a fixed cell, 6 runs (12 atoms, 144 k-points): from 10 s (1 step) to 20 s (4 steps) on 16 vCPUs (AMD EPYC), summing to 84 s.", "r²SCAN single point with band energies, 3 runs (12 atoms, 90 k-points, bands at 113 k-points): 16 to 18 s each on 16 vCPUs (AMD EPYC), summing to 50 s.", "Together these used 36 vCPU-minutes."]}}